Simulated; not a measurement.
{"formula": "Y8IrIn2", "space_group": "C2/m", "property": "electric field gradients and quadrupole couplings", "method": {"name": "r²SCAN", "program": "dft", "known_error": "These runs use's own PAW data, which differ from the ground state's."}, "notes": ["The gradients are for atoms at rest. Vzz is the tensor's principal value of largest size. A coupling is the size of eQVzz/h, for the isotope's tabulated quadrupole moment Q (Stone, IAEA, INDC(NDS)-0833, 2021). A site's number counts its element's sites in the structure's order.", "Spin–orbit coupling is left out, which can move the gradients at and beside Ir and In. In our tests it moved some heavy elements' by next to nothing, and Bi's in Bi₂Se₃ by over half."], "caution": "Some of these results are doubtful; see the notes after them.", "values": {"sites": {"Y1": {"Vzz_1e21_V_per_m2": 4.96, "asymmetry": 0.66}, "Y2": {"Vzz_1e21_V_per_m2": -7.67, "asymmetry": 0.03}, "Y3": {"Vzz_1e21_V_per_m2": -3.87, "asymmetry": 0.43}, "Y4": {"Vzz_1e21_V_per_m2": 4.91, "asymmetry": 0.29}, "Ir": {"Vzz_1e21_V_per_m2": -12.2, "asymmetry": 0.36, "Vzz_axis": "along b", "isotope": "191Ir", "quadrupole_coupling_size_MHz": 241, "highest_NQR_line_MHz": 123}, "In": {"Vzz_1e21_V_per_m2": 8.02, "asymmetry": 0.18, "isotope": "115In", "quadrupole_coupling_size_MHz": 150, "highest_NQR_line_MHz": 24.9}}}, "structure": {"cell": {"a": 19.136, "b": 5.131, "c": 6.701, "beta": 107.79}, "sites": [["Y", "4i", 0.0883, 0, 0.4397], ["Y", "4i", 0.1461, 0, 0.983], ["Y", "4i", 0.2854, 0, 0.6842], ["Y", "4i", 0.4804, 0, 0.2096], ["Ir", "2a", 0, 0, 0], ["In", "4i", 0.3211, 0, 0.2593]], "relaxed_in": "r²SCAN", "starting_structure": "a calculated one from the Alexandria database"}, "ground_state": {"method": "r²SCAN", "program": "dft", "energy_above_hull_meV_per_atom": 86, "magnetic_order": "none"}, "notes_on_the_results": {"notes": ["By Löwdin's projections in the DFT code, Ir's d orbitals hold 8.10 electrons, and dxy + dx²−y² − (dxz + dyz)/2 − dz² is −0.02, with z along the axis of Vzz. These counts move charge from anions to cations, so they compare only between sites with like neighbours, and to about 0.03 electron. A positive imbalance makes Vzz more positive, but uneven p orbitals, which aren't counted, often outweigh it.", "The gradient at Ir is less sure than the known error says.", "At Y1, Y2, Y3, Y4 and In, a coarser mesh of k-points may change the gradient by up to a quarter, or by 0.04 × 10²¹ V/m² where it is small."]}, "run_times": {"this_property": ["r²SCAN single point with electric field gradients (11 atoms, 640 k-points): 3.7 min on 4 vCPUs (Intel Xeon).", "r²SCAN single point with electric field gradients on a coarser k-mesh as a check (11 atoms, 336 k-points): 83 s on 4 vCPUs (Intel Xeon).", "r²SCAN single point (11 atoms, 336 k-points): 17 s on 16 vCPUs (AMD EPYC).", "Together these used 25 vCPU-minutes."]}}